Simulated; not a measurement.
{"step": "RhCp(CO)2* → RhCp(CO)* + CO*", "abbreviations": {"Cp": "cyclopentadienyl, C5H5"}, "face": "RhAl(110)", "about": "Part of a network of reactions for the thermal atomic layer deposition of RhAl on itself. The slab was cut from the crystal at rev-vdW-DF2's lattice (a = 2.990 Å), and is 6.4 Å thick, with its lowest 50% of atoms held and Al and Rh outermost. In rev-vdW-DF2 it had the lowest surface energy of 8 endings of 5 low-index faces that aren't polar, each in its smallest cell, at chemical potentials midway between those of the film's equilibria with its two neighbouring solids. In rev-vdW-DF2's tests of this slab with Cl, CO and an adatom, a finer k-mesh than the energies' moved an energy of adsorption by up to 0.04 eV (2.3%), a wider cell (where the site was the same) by 0.009 eV (0.5%), and more held layers by 0.06 eV (3.7%), where the percentages are of those energies' mean size.", "method": "Plane-wave PAW DFT in our DFT code. rev-vdW-DF2 made the structures and vibrations, from starts that learned potentials proposed, and r²SCAN+rVV10, optB88-vdW and RPBE are single points on those structures. optB88-vdW is close kin to rev-vdW-DF2, so their agreement shows little, and RPBE has no dispersion, so it binds large fragments too weakly. A star marks what is adsorbed. Each fragment is alone in its cell on a clean face, where a film that grows is crowded and rough. Energies are electronic, with no zero-point energy unless they say so. The slab is Al56Rh56, with its lowest 56 atoms held, in a cell of 1.77 nm² by 25 Å, with a dipole correction. Its k-mesh is 2×2 shifted for structures and 2×2 shifted for energies, which are extrapolated from a Gaussian smearing of 0.2 eV. Each energy had a search for lower electronic states. rev-vdW-DF2's also tested for a magnet, and the other methods have spin only where it found one. Wavenumbers are with the slab held still, so by the reduced mass the stretch of a bond to one of its atoms is too low, by up to about half where that atom is much the lighter. Reactants and products are each at their lowest found, and apart, from runs that aren't among those timed here. For a metal complex that any cycle doses, a whole silane, H2, O2, O3 and N2O, that is only among the forms in which it lands from the gas. Free molecules and solids were relaxed in rev-vdW-DF2 too, in cells and meshes of their own, and each method has one cutoff for them and the slab. Atoms count as bonded within 1.22 times the sum of their covalent radii plus 0.1 Å, and hollows of different stacking aren't told apart.", "search": "The learned potential PET-MAD began 18 scans and 40 guesses with the bonds half made, and refined the lowest, which it also tried at 24 other places. Another learned potential climbed from 32 copies of the lowest tops. DFT tried 3 of the lowest paths, and a lower one may exist. Moves between sites and conformers are taken to be faster than the step. One calculator jumped between all these structures, which is the likely cause of any warning on its trajectory's energy.", "known_errors": ["Against 15 barriers of small molecules on Ru, Rh, Ir and NiAl, derived from measurements (three are those of functionals that match molecular beams, one of them RPBE), the mean absolute error was 0.41 eV (46% of the mean size) in rev-vdW-DF2, 0.50 (55%) in r²SCAN+rVV10, 0.35 (39%) in optB88-vdW and 0.16 (18%) in RPBE. On average rev-vdW-DF2 put the 7 from the gas 0.56 eV (77%) too low, the 5 splittings on the surface 0.29 eV (31%) too low and the 3 recombinations 0.28 eV (22%) too high. In rev-vdW-DF2, 29 differences between them of over 0.2 eV (0.87 on average) were 58% off, and 86% had the right sign. So rev-vdW-DF2 missed our pass mark (0.2 eV and 25%, with differences under 50% off and 85% right in sign). RPBE met it. Trends between faces are barely tested. No measured case had a halogen, a precursor or a large ligand, or was on Mo or a silicide.", "In all 26 whole reactions that were checked against tabulated enthalpies (of metal halides, carbonyls and RuO₄), all four methods put the way from the gaseous precursor to the film too far uphill, by a mean 1.6 to 1.9 eV a molecule (47% to 57% of the mean size). Their spread doesn't show this error, and how it's shared among the steps is unknown.", "A random 162 steps were searched again on PET-MAD alone, about three times as hard and from another seed. In rev-vdW-DF2 its top was over 0.1 eV lower (about 14% of a typical barrier) in 24, and that much higher in 11. Only 10 of the lower ones were converged saddles that lead to the products, and those were at most 0.5 eV lower.", "As a test of the program alone, VASP made r²SCAN+rVV10 single points on the same structures for 1099 steps of smaller fragments without spin. Its barriers differed from our DFT code's by a mean 0.004 eV (0.6% of their mean size), and by at most 0.03."], "outcome": "The top is a saddle that was converged on DFT's forces, with a negative curvature along its mode. DFT relaxations from its two sides gave the structures before and after it. Those could stop at 0.05 eV/Å, so either may be a shelf and no true minimum.", "top_above_the_reactants_eV": {"rev-vdW-DF2": 0.26, "r²SCAN+rVV10": 0.23, "optB88-vdW": 0.23, "RPBE": 0.17, "range": "0.09 eV, 40% of their mean size (0.03 eV without RPBE)"}, "top_above_the_free_molecule_eV": {"rev-vdW-DF2": -2.38, "r²SCAN+rVV10": -2.75, "optB88-vdW": -2.35, "RPBE": -0.87, "range": "1.88 eV, 90% of their mean size (0.40 eV without RPBE)", "signs": "agree"}, "reaction_energy_eV": {"rev-vdW-DF2": -0.67, "r²SCAN+rVV10": -0.73, "optB88-vdW": -0.7, "RPBE": -0.8, "range": "0.13 eV, 18% of their mean size (0.06 eV without RPBE)", "signs": "agree"}, "rates": {"about": "By transition-state theory, at kT/h over the highest in free energy of the top and the two sides, with no tunnelling, diffusion or count of equivalent paths. Where two fragments meet, a constant is per site, and is to be multiplied by both coverages. The adsorbate's atoms vibrate harmonically on a rigid slab, with imaginary modes and those under 50 cm⁻¹ raised to that, which understates the entropy of what is loosely bound.", "°C": [200, 300, 400], "forward": {"rev-vdW-DF2_zero_point_change_to_the_top_eV": -0.01, "rev-vdW-DF2_prefactor_over_the_top_at_300_°C_per_s": "6.9e+12", "log10_rate_constant_per_s": {"rev-vdW-DF2": [10.2, 10.7, 11.0], "r²SCAN+rVV10": [10.5, 10.9, 11.2], "optB88-vdW": [10.4, 10.9, 11.2], "RPBE": [11.1, 11.4, 11.7], "range": [0.9, 0.7, 0.7], "range_without_RPBE": [0.3, 0.2, 0.2]}}, "backward": {"rev-vdW-DF2_zero_point_change_to_the_top_eV": 0.0, "rev-vdW-DF2_prefactor_over_the_top_at_300_°C_per_s": "1.1e+12", "log10_rate_constant_per_s": {"rev-vdW-DF2": [2.1, 3.8, 5.1], "r²SCAN+rVV10": [1.8, 3.6, 4.8], "optB88-vdW": [2.1, 3.9, 5.1], "RPBE": [1.7, 3.5, 4.8], "range": [0.4, 0.4, 0.3], "range_without_RPBE": [0.3, 0.3, 0.3]}}, "from_the_gas": {"about": "Of an ideal gas that is trapped at every collision, and then either leaves or takes this step, on 15 sites a nm².", "collisions_per_site_and_s_at_10_Pa": [5400.0, 4900.0, 4500.0], "log10_chance_per_collision": {"rev-vdW-DF2": [0.0, 0.0, 0.0], "r²SCAN+rVV10": [0.0, 0.0, 0.0], "optB88-vdW": [0.0, 0.0, 0.0], "RPBE": [0.0, 0.0, -0.1], "range": [0.0, 0.0, 0.1], "range_without_RPBE": [0.0, 0.0, 0.0]}}}, "in_rev-vdW-DF2": {"apart": {"RhCp(CO)2*": "Rh to 1 Al and 2 Rh; C to 1 Rh (×2)", "RhCp(CO)*": "Rh to 2 Al and 2 Rh; C to 1 Rh", "CO*": "C to 1 Rh"}, "along_the_path": {"before": {"eV_against_the_top_on_the_structures_mesh": -0.25, "parting_Rh1–C12_Å": 2.05, "bonded": "Rh to 1 Al and 2 Rh; C to 1 Rh (×2)"}, "top": {"eV_against_the_top_on_the_structures_mesh": 0.0, "parting_Rh1–C12_Å": 3.04, "bonded": "Rh to 1 Al and 2 Rh; C to 1 Rh (×2)"}, "after": {"eV_against_the_top_on_the_structures_mesh": -0.8, "parting_Rh1–C12_Å": 3.84, "bonded": "Rh to 2 Al and 2 Rh; C to 1 Rh (×2)"}}, "at_the_top": {"bonds_to_the_slab_Å": {"Rh1–Al(s)": [2.46], "Rh1–Rh(s)": [2.7, 3.15], "C12–Rh(s)": [1.87], "C14–Rh(s)": [2.02]}, "own_bonds_Å": {"Rh1–C2": 2.26, "Rh1–C4": 2.23, "C2–C4": 1.42, "Rh1–C6": 2.26, "C4–C6": 1.45, "Rh1–C8": 2.3, "C6–C8": 1.42, "Rh1–C10": 2.25, "C2–C10": 1.43, "C8–C10": 1.43, "C12–O13": 1.16, "Rh1–C14": 1.99, "C14–O15": 1.19}, "bader_charge_e": -0.71, "bader_charges_e": {"Rh1": -0.09, "C2": -0.06, "C4": -0.07, "C6": -0.08, "C8": -0.09, "C10": -0.08, "C12": 0.88, "O13": -1.13, "C14": 0.75, "O15": -1.13}, "work_function_eV": {"clean": 5.02, "with_it": 4.61}, "d_band_centre_of_the_bonded_atoms_when_clean_eV": -1.62, "largest_move_of_a_slab_atom_Å": 0.32, "wavenumbers_cm-1": "35i 43 55 60 65 73 107 121 142 222 283 305 312 343 395 412 425 438 502 542 566 779 787 796 807 841 887 898 981 998 1034 1037 1101 1244 1317 1323 1393 1413 1752 1941 3119 3133 3142 3146 3161", "structure_Å": "Rh1 0.00 0.00 2.09; C2 0.34 0.25 4.32; H3 1.09 -0.34 4.85; C4 -1.01 -0.11 4.08; H5 -1.50 -1.02 4.41; C6 -1.63 0.95 3.33; H7 -2.67 0.99 3.01; C8 -0.66 1.96 3.10; H9 -0.81 2.91 2.59; C10 0.58 1.50 3.67; H11 1.52 2.04 3.65; C12 3.03 0.18 1.92; O13 3.45 0.17 3.00; C14 0.31 -1.96 1.94; O15 0.49 -2.83 2.72; Al(s) -0.06 1.11 -0.09; Rh(s) 2.46 0.20 0.14; Rh(s) 0.04 -1.65 -0.04"}}, "notes": ["Whatever has over nine atoms other than H is in a wider cell than the rest. Each energy is taken against its own cell's clean slab."], "run_times": ["a search for a fragment's poses with the learned potential PET-MAD (127 atoms): 1,588 s on 16 vCPUs (Intel Xeon).", "a search for a step's saddles with the learned potential PET-MAD (127 atoms): 1,226 s on 16 vCPUs (Intel Xeon).", "rev-vdW-DF2 search for a saddle and its ends in our DFT code, with the learned potential PET-MAD choosing the steps (127 atoms): 1,501 s on 16 vCPUs (Intel Xeon).", "rev-vdW-DF2 relaxation of a slab in our DFT code (112 atoms): 67 s on 16 vCPUs (AMD EPYC).", "rev-vdW-DF2 single point on a slab in our DFT code, with a search for lower electronic states, 3 runs (112 to 127 atoms): 44 to 496 s each on 16 vCPUs (AMD EPYC).", "r²SCAN+rVV10 single point on a slab in our DFT code, with a search for lower electronic states, 2 runs (112 to 127 atoms): 207 to 410 s each on 16 vCPUs (AMD EPYC).", "optB88-vdW single point on a slab in our DFT code, with a search for lower electronic states, 2 runs (112 to 127 atoms): 54 to 58 s each on 16 vCPUs (AMD EPYC).", "RPBE single point on a slab in our DFT code, with a search for lower electronic states, 2 runs (112 to 127 atoms): 45 to 172 s each on 16 vCPUs (AMD EPYC, Intel Xeon).", "searches for saddles and their ends with a learned potential, and not DFT (127 atoms): 21 s on one shared H100.", "rev-vdW-DF2 force constants of an adsorbate by finite differences in our DFT code, 3 runs (127 atoms): 757 to 2,600 s each on 16 vCPUs (AMD EPYC, Intel Xeon)."]}